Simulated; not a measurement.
{"formula": "Mg2VO4", "space_group": "I4_1/amd", "property": "surface energy and band edges", "of": {"face": "(1 1 0)", "termination": "half a plane of Mg2O4, with V at 1.03 Å beneath it as cut"}, "method": {"name": "r²SCAN+U (U = 1 eV on V) on a slab, with HSE06 for the band edges that are marked so", "program": "dft", "known_error": "Magnets with a gap are untested, and on ten faces of other crystals ionisation energies were on average 0.8 eV too low in r²SCAN and 0.4 eV off in HSE06, and up to 1.7 and 1.1 too low. No slab in those tests had a U."}, "notes": ["The slab was started in the crystal's magnetic order, and no other was tried at the face.", "The band edges are the crystal's own, and leave out the face's states in the gap.", "The moments are sizes, for each element's outermost atoms, however deep those lie. Each is within a sphere whose radius is about 0.4 of its atom's shortest bond, so a change in that bond at the face changes the value by that alone.", "The cut leaves half of one plane on each side, and a face that ends in a whole plane can have very different values.", "The cut breaks 22.9 Mg–O (2.07 Å) and 5.7 V–O (1.82 Å) bonds per nm², for the two new faces together.", "The slab is bare and stoichiometric. A learned potential (PET-OMat) chose its cut and starting positions, from which r²SCAN+U relaxed it, with its middle held. A reconstruction may have been missed.", "The remaining notes are on the crystal's structure and ground state.", "A real form can lie above another if it is made at high pressure or temperature. DFT can also misrank two forms, as r²SCAN puts rutile above anatase, and hcp Co above bcc.", "r²SCAN+U can choose the wrong magnetic order, or give one to a crystal that really has none.", "A U can give moments to a compound with one d electron that really has none, as it does the metal SrVO₃, and VO₂, whose ions really pair."], "caution": "Some of these results are doubtful; see the notes after them.", "values": {"surface_energy_J_per_m2": 1.02, "ionisation_energy_eV": 4.79, "electron_affinity_eV": 4.09, "ionisation_energy_hse06_eV": 5.83, "electron_affinity_hse06_eV": 3.46, "gap_at_face_eV": 0.58, "filled_surface_states_above_valence_top_eV": 0.12, "tensile_surface_stress_averaged_over_directions_N_per_m": -0.1, "outer_atoms_move_out_from_slab_middle_A": {"O": 0.21, "Mg": -0.54}, "moment_within_spheres_of_topmost_atoms_μB": {"V": 0.01}, "their_moment_within_spheres_in_the_crystal_μB": {"V": 0.76}}, "structure": {"origin_choice": 2, "cell": {"a": 5.84, "c": 8.467}, "sites": [["Mg", "8c", 0, 0, 0], ["V", "4b", 0, 0.25, 0.375], ["O", "16h", 0, 0.0018, 0.2454]], "relaxed_in": "r²SCAN+U (U = 1 eV on V)", "starting_structure": "a calculated one from the Materials Project", "slab": {"atoms": 70, "thickness_A": 20.6, "surface_cell": {"a": 5.91, "b": 5.91, "gamma": 91.4}}}, "ground_state": {"method": "r²SCAN+U", "program": "dft", "energy_above_hull_meV_per_atom": 43, "magnetic_order": "ferromagnetic", "kind_of_order_is_decided_in_this_method": false}, "notes_on_the_results": {"notes": ["Relaxing forms new V–O bonds of 1.65 Å in place of severed ones.", "It moves O atoms by up to 2.9 Å, so the values are of a face that has rearranged, and may no longer end as it was cut.", "In HSE06 the crystal and the slab may have their open shells in different states, so its band edges are less sure.", "In the slab's middle, the orbitals that have a U started from the crystal's own filling. Near its faces they went on from a thinner slab's, which had started from that too. The free atoms were slightly shaken. Some or all of the outer V ions ended in another filling than the crystal's. The outer ions' other fillings weren't searched, and one may lie lower.", "The remaining notes are on the crystal's structure and ground state.", "Another structure of this formula, one built by analogy in space group Imma, lies 29 meV per atom below the crystal.", "The magnetic order is undecided, since the lowest states are too close to rank with confidence.", "The gap depends on the order: in r²SCAN+U and on the same k-points, another state, with opposed spins and no net moment, has a gap that is 0.11 eV wider."]}, "run_times": {"this_property": ["The learned potential PET-OMat, first guess at the structure, which DFT may not use (14 atoms): 12 s on 4 vCPUs (AMD EPYC).", "The learned potential PET-OMat, screening and relaxations of candidate slabs, 4 runs: from 1.7 min (at most 96 atoms, 1 face) to 4.6 min (at most 96 atoms, 12 faces) on 16 vCPUs (Intel Xeon), summing to 12 min.", "r²SCAN+U relaxation in a fixed cell, 8 runs (spin-polarised): from 1.9 min (14 atoms, 200 k-points, 5 steps) to 58 min (70 atoms, 12 k-points, cell with vacuum, 17 steps) on 16 vCPUs (AMD EPYC), summing to 2.2 h.", "r²SCAN+U relaxation in a fixed cell, 3 runs (spin-polarised, cell with vacuum): from 31 min (70 atoms, 28 k-points, 6 steps) to 4.2 h (98 atoms, 12 k-points, 9 steps) on 32 vCPUs (AMD EPYC), summing to 5.5 h.", "r²SCAN+U single point, 3 runs (14 atoms, spin-polarised): from 44 s (200 k-points) to 64 s (210 k-points) on 4 vCPUs (AMD EPYC), summing to 2.5 min.", "r²SCAN+U single point, 12 runs (spin-polarised): from 37 s (42 atoms, 9 k-points, cell with vacuum) to 38 min (98 atoms, 15 k-points, cell with vacuum) on 16 vCPUs (AMD EPYC), summing to 1.8 h.", "r²SCAN+U single point, 2 runs (60 k-points, spin-polarised, cell with vacuum): 27 min (70 atoms) and 97 min (98 atoms) on 32 vCPUs.", "r²SCAN+U relaxation in a fixed cell, with its SCF unconverged, 2 runs (spin-polarised, cell with vacuum): 42 min (70 atoms, 16 k-points, 2 steps) and 2.5 h (98 atoms, 12 k-points, 5 steps) on 16 vCPUs (AMD EPYC).", "r²SCAN+U single point with band energies, 2 runs (70 atoms, 25 k-points, bands at 38 k-points, spin-polarised, cell with vacuum): 11 to 12 min each on 16 vCPUs (AMD EPYC).", "r²SCAN+U single point with band energies, 2 runs (14 atoms, bands at 1 k-point, spin-polarised): 12 s (75 k-points) and 16 s (5×5×5 k-mesh) on 4 vCPUs (AMD EPYC).", "r²SCAN+U single point with band energies (98 atoms, 15 k-points, bands at 22 k-points, spin-polarised, cell with vacuum): 14 min on 32 vCPUs (AMD EPYC).", "HSE06 single point with band energies (14 atoms, 75 k-points, bands at 3 k-points, spin-polarised): 71 s on 16 vCPUs (Intel Xeon).", "HSE06 single point, 2 runs (42 atoms, 9 k-points, spin-polarised, cell with vacuum): 30 to 36 min each on 16 vCPUs (AMD EPYC).", "HSE06 single point, unfinished (70 atoms, 6 k-points, spin-polarised, cell with vacuum): 13 h on 16 vCPUs (AMD EPYC).", "Together these used 592 vCPU-hours.", "These runs were for 4 cuts of its faces together."]}}